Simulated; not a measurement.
{"material": "amorphous Sc₀.₈Ca₀.₂O₁.₄ on In₂AsP", "family": "amorphous insulators on silicon, germanium and other cubic channels", "design": {"channel": "In2AsP", "host": "Sc", "guest": "Ca", "share": 0.2, "nitrogen": 0}, "what": "one cell of amorphous Sc₀.₈Ca₀.₂O₁.₄", "formula": "Ca9Sc36O63", "method": "Quenched from the melt with the learned potential PET-MAD, which also gave the vibrations, and relaxed with its cell in r²SCAN (our DFT code). The gap with vibrations is from one snapshot, so its difference from the gap at rest is noisy. A gap is at Γ. It passes over one filled level for every 20 anions, and up to as many empty ones that are spread over fewer than ten atoms. The number of empty levels that are passed over is 0 in r²SCAN, 0 in HSE06, and in dielectric-dependent PBE0 0 at rest and 1 in the snapshot. So those four gaps may not all end on the same level. With no empty level passed over in each, and the same filled ones, the gaps would be 4.39, 5.50, 6.22 and 5.69 eV. Our DFT code is version 0.2.0, and VASP is version 6.6.1, in our patched build r10. PET-MAD gives forces in two ways, as the gradient of its energy and by a quicker direct prediction, which needn't agree with it. This cell was quenched with the gradient, and the glasses in the method's own check against measurements with the direct forces. The optical permittivity is from r²SCAN in VASP.", "check_against_measurements": {"summary": "This method failed its check, against internal photoemission from one group on 12 channels and photoemission from seven groups on silicon. Between channels, a change in the insulator's conduction edge over the channel's valence edge was 0.68 eV off (root mean square), where 0.5 was allowed and predicting no change gives 0.70. A change of insulator was 0.69 eV off for electrons, against 0.64, and 0.87 for holes, against 0.92. Without silica, both were about twice as far off as predicting no change. Against internal photoemission, the conduction edges of insulators other than silica lay 0.5 eV too low on silicon, on average, and 0.5 eV too high on germanium. Barriers for holes were 0.7 eV too high on average, and Al₂O₃'s and HfO₂'s on silicon 0.9 to 2.3 eV too high. Nine of the alloy channels weren't compared, SiGe among them. The channel's gap, which the barrier for electrons subtracts, is unchecked, as are the density, the permittivity and the bonds.", "properties": {}}, "caveats": ["By our own rule, a cell is partly crystallised if its cations' strongest Bragg peak is over half a perfect crystal's. Glassy ones have 0.15 to 0.4 of it, and some lie between.", "The hybrid's gaps of these glasses can miss those of real films by about 2 eV either way. Silica's is 9.9 eV against a measured 8.9 (Afanas'ev and Stesmans, 2000)."], "quench_ps": 14.1, "partly_crystallised": false, "density_g_cm3": 3.546, "optical_permittivity_zz": 4.039, "gap_ev": {"r2scan": 4.386, "hse06": 5.497, "dielectric_dependent_pbe0": 6.223, "dielectric_dependent_pbe0_with_vibrations": 5.918}, "cations": {"Ca": {"anions_around": 6.222, "median_bond_angstrom": 2.366}, "Sc": {"anions_around": 5.722, "median_bond_angstrom": 2.102}}, "largest_force_left_ev_angstrom": 0.035, "structure_from_learned_potential": {"lattice_angstrom": [[11.177, 0.0, 0.0], [0.0, 11.177, 0.0], [0.0, 0.0, 11.177]], "sites_fractional": [["Sc", 0.3016, 0.84, 0.7511], ["O", 0.2356, 0.7634, 0.5994], ["O", 0.2057, 0.4861, 0.6288], ["Sc", 0.8907, 0.4715, 0.0674], ["Sc", 0.063, 0.4298, 0.4967], ["Sc", 0.7201, 0.4103, 0.868], ["O", 0.887, 0.8232, 0.0225], ["Sc", 0.5473, 0.3367, 0.3788], ["Sc", 0.2667, 0.3057, 0.2752], ["O", 0.1301, 0.8037, 0.0908], ["Ca", 0.6284, 0.7928, 0.3574], ["O", 0.4657, 0.426, 0.2063], ["Sc", 0.8351, 0.6184, 0.6688], ["Sc", 0.0562, 0.6978, 0.9449], ["Sc", 0.4704, 0.2732, 0.7996], ["Sc", 0.4734, 0.0002, 0.8787], ["Sc", 0.2991, 0.4943, 0.7826], ["Sc", 0.9565, 0.182, 0.9824], ["Sc", 0.5017, 0.7264, 0.8743], ["O", 0.8125, 0.08, 0.9559], ["O", 0.7285, 0.9132, 0.4942], ["O", 0.7586, 0.5581, 0.9814], ["O", 0.9932, 0.7948, 0.5928], ["Sc", 0.0265, 0.082, 0.2289], ["O", 0.9854, 0.5419, 0.6114], ["O", 0.4635, 0.0045, 0.4232], ["Ca", 0.2337, 0.2255, 0.0079], ["O", 0.2779, 0.6118, 0.2113], ["O", 0.4476, 0.4314, 0.6916], ["O", 0.6138, 0.607, 0.2858], ["O", 0.5061, 0.6588, 0.0518], ["O", 0.0542, 0.2765, 0.5839], ["O", 0.5864, 0.2169, 0.5167], ["O", 0.4213, 0.7718, 0.3044], ["Sc", 0.3324, 0.055, 0.2941], ["O", 0.6307, 0.2325, 0.2516], ["O", 0.0903, 0.2226, 0.8567], ["O", 0.838, 0.1686, 0.6931], ["O", 0.8327, 0.7348, 0.3041], ["Sc", 0.6235, 0.5285, 0.1141], ["O", 0.881, 0.3498, 0.9319], ["Sc", 0.8812, 0.8338, 0.4534], ["O", 0.6089, 0.8774, 0.9737], ["Sc", 0.3808, 0.8505, 0.4824], ["Sc", 0.2367, 0.7869, 0.2444], ["Sc", 0.7132, 0.1015, 0.7991], ["O", 0.1764, 0.1513, 0.302], ["Sc", 0.435, 0.5864, 0.3066], ["O", 0.7506, 0.9248, 0.7579], ["Ca", 0.9523, 0.9071, 0.775], ["O", 0.3291, 0.2341, 0.6658], ["O", 0.0061, 0.5996, 0.1], ["Ca", 0.0021, 0.381, 0.7629], ["O", 0.1417, 0.8329, 0.8459], ["O", 0.3708, 0.1926, 0.1666], ["Sc", 0.638, 0.8379, 0.6447], ["O", 0.4498, 0.4837, 0.4504], ["O", 0.5263, 0.0922, 0.7271], ["O", 0.083, 0.715, 0.3102], ["O", 0.0678, 0.0288, 0.6653], ["O", 0.5203, 0.753, 0.5288], ["O", 0.3413, 0.3643, 0.9038], ["Sc", 0.1948, 0.133, 0.7346], ["O", 0.6505, 0.6789, 0.7496], ["O", 0.4844, 0.8622, 0.7478], ["O", 0.3014, 0.9833, 0.615], ["O", 0.2057, 0.4355, 0.3894], ["O", 0.648, 0.2805, 0.7695], ["Sc", 0.1296, 0.9144, 0.5339], ["Sc", 0.1135, 0.5386, 0.2501], ["Sc", 0.1026, 0.6577, 0.6772], ["Sc", 0.7317, 0.2936, 0.5915], ["O", 0.9596, 0.4708, 0.3522], ["O", 0.8955, 0.9579, 0.2126], ["Ca", 0.6661, 0.071, 0.3797], ["Sc", 0.4362, 0.1194, 0.5666], ["O", 0.6253, 0.9299, 0.2039], ["Ca", 0.3398, 0.5039, 0.0553], ["O", 0.0952, 0.067, 0.0572], ["Ca", 0.7595, 0.7455, 0.9042], ["O", 0.3779, 0.2488, 0.4199], ["O", 0.8227, 0.1954, 0.4567], ["O", 0.9431, 0.224, 0.1572], ["Ca", 0.5735, 0.5618, 0.5892], ["Sc", 0.7867, 0.5643, 0.3604], ["O", 0.9918, 0.9879, 0.4375], ["Sc", 0.9614, 0.7809, 0.1851], ["O", 0.1308, 0.5635, 0.8479], ["O", 0.1851, 0.3929, 0.1407], ["Sc", 0.9528, 0.1306, 0.5565], ["O", 0.7835, 0.452, 0.7017], ["O", 0.7752, 0.466, 0.1962], ["O", 0.3282, 0.9381, 0.1556], ["O", 0.358, 0.6585, 0.8044], ["Sc", 0.3325, 0.3845, 0.5442], ["O", 0.7633, 0.671, 0.5175], ["O", 0.6999, 0.4205, 0.4514], ["O", 0.236, 0.9126, 0.3809], ["Sc", 0.2152, 0.9334, 0.001], ["Sc", 0.5286, 0.2557, 0.1043], ["Ca", 0.8266, 0.3038, 0.2968], ["O", 0.2916, 0.0567, 0.8704], ["O", 0.378, 0.8511, 0.9503], ["O", 0.5306, 0.1511, 0.956], ["Sc", 0.4887, 0.8435, 0.1163], ["O", 0.5862, 0.3931, 0.9945], ["O", 0.9339, 0.6965, 0.8044], ["Sc", 0.7661, 0.9531, 0.0834]]}, "structure_after_r2scan": {"lattice_angstrom": [[11.241, 0.188, 0.078], [0.188, 11.242, 0.16], [0.078, 0.16, 11.075]], "sites_fractional": [["Sc", 0.3043, 0.8319, 0.7521], ["O", 0.2368, 0.7644, 0.6001], ["O", 0.2015, 0.4895, 0.6273], ["Sc", 0.8927, 0.4767, 0.0616], ["Sc", 0.0606, 0.4372, 0.4965], ["Sc", 0.7208, 0.4044, 0.8702], ["O", 0.8864, 0.8239, 0.0228], ["Sc", 0.548, 0.3373, 0.3778], ["Sc", 0.2678, 0.3032, 0.2769], ["O", 0.1304, 0.8031, 0.0899], ["Ca", 0.6344, 0.7857, 0.3628], ["O", 0.4718, 0.4258, 0.2068], ["Sc", 0.8257, 0.615, 0.6701], ["Sc", 0.0568, 0.7065, 0.9406], ["Sc", 0.4664, 0.2718, 0.7945], ["Sc", 0.4713, 0.9986, 0.8803], ["Sc", 0.2968, 0.4977, 0.7807], ["Sc", 0.9555, 0.1762, 0.9875], ["Sc", 0.5053, 0.7252, 0.8797], ["O", 0.812, 0.0775, 0.9627], ["O", 0.735, 0.9078, 0.4907], ["O", 0.7569, 0.5573, 0.9743], ["O", 0.9952, 0.8089, 0.5795], ["Sc", 0.0296, 0.0738, 0.239], ["O", 0.9812, 0.55, 0.6092], ["O", 0.461, 0.005, 0.4217], ["Ca", 0.2306, 0.2275, 0.0106], ["O", 0.2801, 0.612, 0.2088], ["O", 0.4428, 0.4286, 0.6877], ["O", 0.6177, 0.6053, 0.2834], ["O", 0.5057, 0.658, 0.0589], ["O", 0.0431, 0.2853, 0.5848], ["O", 0.5833, 0.2142, 0.5188], ["O", 0.4218, 0.7704, 0.305], ["Sc", 0.3334, 0.0518, 0.2876], ["O", 0.6341, 0.2314, 0.2503], ["O", 0.0895, 0.2224, 0.8584], ["O", 0.8348, 0.1589, 0.6978], ["O", 0.8355, 0.7292, 0.3078], ["Sc", 0.6263, 0.5242, 0.1145], ["O", 0.8824, 0.3476, 0.9371], ["Sc", 0.8934, 0.8557, 0.4296], ["O", 0.6076, 0.8742, 0.9782], ["Sc", 0.3807, 0.8507, 0.4804], ["Sc", 0.2352, 0.7851, 0.2439], ["Sc", 0.7063, 0.1001, 0.8083], ["O", 0.1795, 0.1522, 0.2973], ["Sc", 0.4388, 0.5868, 0.3004], ["O", 0.7428, 0.9245, 0.7623], ["Ca", 0.9444, 0.9143, 0.7651], ["O", 0.3237, 0.2352, 0.6644], ["O", 0.0069, 0.6017, 0.0965], ["Ca", 0.0015, 0.383, 0.7636], ["O", 0.1418, 0.8424, 0.8443], ["O", 0.3749, 0.1943, 0.1652], ["Sc", 0.6373, 0.8394, 0.6465], ["O", 0.45, 0.487, 0.449], ["O", 0.5222, 0.0938, 0.7278], ["O", 0.0846, 0.7146, 0.312], ["O", 0.0686, 0.0346, 0.665], ["O", 0.5206, 0.7575, 0.534], ["O", 0.3398, 0.3638, 0.9032], ["Sc", 0.1953, 0.1314, 0.7376], ["O", 0.6524, 0.6812, 0.7532], ["O", 0.4848, 0.8635, 0.7502], ["O", 0.3008, 0.9831, 0.6168], ["O", 0.2056, 0.4347, 0.3889], ["O", 0.6451, 0.2804, 0.7707], ["Sc", 0.1335, 0.9222, 0.5347], ["Sc", 0.1177, 0.537, 0.246], ["Sc", 0.0938, 0.6642, 0.67], ["Sc", 0.7269, 0.2882, 0.5921], ["O", 0.9614, 0.4715, 0.3485], ["O", 0.8965, 0.9451, 0.2286], ["Ca", 0.6628, 0.0699, 0.3818], ["Sc", 0.4323, 0.1197, 0.5652], ["O", 0.6246, 0.9271, 0.2082], ["Ca", 0.3472, 0.5032, 0.053], ["O", 0.0946, 0.0634, 0.0611], ["Ca", 0.7612, 0.7507, 0.9038], ["O", 0.3796, 0.2533, 0.42], ["O", 0.8171, 0.1898, 0.4591], ["O", 0.9411, 0.2114, 0.164], ["Ca", 0.568, 0.5634, 0.5905], ["Sc", 0.7883, 0.5601, 0.3624], ["O", 0.0015, 0.0068, 0.4304], ["Sc", 0.9625, 0.7712, 0.1834], ["O", 0.1324, 0.5742, 0.8438], ["O", 0.1882, 0.3971, 0.1397], ["Sc", 0.9533, 0.1386, 0.5591], ["O", 0.7868, 0.4466, 0.7038], ["O", 0.7805, 0.4644, 0.1931], ["O", 0.3277, 0.9376, 0.1518], ["O", 0.3683, 0.6527, 0.8094], ["Sc", 0.3298, 0.3885, 0.5416], ["O", 0.7473, 0.6523, 0.5189], ["O", 0.6986, 0.4131, 0.4494], ["O", 0.2355, 0.9134, 0.3776], ["Sc", 0.2142, 0.9341, 0.9992], ["Sc", 0.5328, 0.2515, 0.1021], ["Ca", 0.8266, 0.3011, 0.298], ["O", 0.2941, 0.0643, 0.878], ["O", 0.3768, 0.8479, 0.9489], ["O", 0.5405, 0.1449, 0.955], ["Sc", 0.49, 0.8403, 0.1211], ["O", 0.5856, 0.3935, 0.9953], ["O", 0.9344, 0.7052, 0.797], ["Sc", 0.7664, 0.9498, 0.0906]]}, "run_times": ["r²SCAN and HSE06 on the channel's crystal in our DFT code (8 atoms): 118 s on 16 vCPUs (AMD EPYC).", "melt and quench of the insulator on the channel with PET-MAD, 10 runs (256 atoms): 795 to 1,354 s each on 16 vCPUs (Intel Xeon).", "r²SCAN relaxation of the stack in our DFT code, 10 runs (256 atoms): 349 to 762 s each on 16 vCPUs (Intel Xeon).", "melt, quench and vibrations of the glass with PET-MAD, on its energy's gradient, 6 runs (108 atoms): 4,487 to 4,565 s each on 4 vCPUs (AMD EPYC).", "r²SCAN relaxation of the glass in our DFT code, 6 runs (108 atoms): 86 to 330 s each on 16 vCPUs (AMD EPYC).", "levels of the glass in our DFT code, once with HSE06 and twice with dielectric-dependent PBE0, 6 runs (108 atoms): 200 to 431 s each on 16 vCPUs (AMD EPYC, Intel Xeon)."]}